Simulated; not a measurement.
{"formula": "C14H14CdN4S2", "space_group": "P2_1/c", "property": "electric field gradients and quadrupole couplings", "method": {"name": "r²SCAN+rVV10", "program": "dft", "known_error": "In our tests on 74 crystals, 83 quadrupole couplings of various elements lay typically 10% from the measured ones, and within 25% four times in five, though small ones can be far off."}, "notes": ["The gradients are for atoms at rest. Vzz is the tensor's principal value of largest size. A coupling is the size of eQVzz/h, for the isotope's tabulated quadrupole moment Q (Stone, IAEA, INDC(NDS)-0833, 2021). A site's number counts its element's sites in the structure's order.", "Our tests had no ²H, and no ¹⁴N in a molecule. Where water or a CH₃, NH₃ or NH₄ group turns, a measured coupling is an average, and can be far smaller.", "The remaining notes are on the crystal's structure and ground state.", "The gap in r²SCAN+rVV10 is typically 20 to 30% too narrow, by our tests."], "values": {"sites": {"Cd": {"Vzz_1e21_V_per_m2": 8.5, "asymmetry": 0.16}, "C1": {"Vzz_1e21_V_per_m2": -3.2, "asymmetry": 0.02}, "C2": {"Vzz_1e21_V_per_m2": 2.25, "asymmetry": 0.25}, "C3": {"Vzz_1e21_V_per_m2": -3.02, "asymmetry": 0.38}, "C4": {"Vzz_1e21_V_per_m2": 3.09, "asymmetry": 0.1}, "C5": {"Vzz_1e21_V_per_m2": 2.12, "asymmetry": 0.34}, "C6": {"Vzz_1e21_V_per_m2": 2.66, "asymmetry": 0.05}, "C7": {"Vzz_1e21_V_per_m2": 3.01, "asymmetry": 0.16}, "N1": {"Vzz_1e21_V_per_m2": -3.62, "asymmetry": 0.26, "Vzz_axis": "towards a neighbouring C", "isotope": "14N", "quadrupole_coupling_size_MHz": 1.79, "highest_NQR_line_MHz": 1.46}, "N2": {"Vzz_1e21_V_per_m2": -6.6, "asymmetry": 0.33, "Vzz_axis": "at 69° to the line to its nearest atom, an H", "isotope": "14N", "quadrupole_coupling_size_MHz": 3.26, "highest_NQR_line_MHz": 2.71}, "H1": {"Vzz_1e21_V_per_m2": 3.26, "asymmetry": 0.13, "isotope": "2H", "quadrupole_coupling_size_MHz": 0.226, "highest_NQR_line_MHz": 0.177}, "H2": {"Vzz_1e21_V_per_m2": 2.83, "asymmetry": 0.09, "isotope": "2H", "quadrupole_coupling_size_MHz": 0.196, "highest_NQR_line_MHz": 0.151}, "H3": {"Vzz_1e21_V_per_m2": 3.52, "asymmetry": 0.12, "isotope": "2H", "quadrupole_coupling_size_MHz": 0.243, "highest_NQR_line_MHz": 0.19}, "H4": {"Vzz_1e21_V_per_m2": 2.87, "asymmetry": 0.05, "isotope": "2H", "quadrupole_coupling_size_MHz": 0.198, "highest_NQR_line_MHz": 0.151}, "H5": {"Vzz_1e21_V_per_m2": 2.88, "asymmetry": 0.08, "isotope": "2H", "quadrupole_coupling_size_MHz": 0.199, "highest_NQR_line_MHz": 0.154}, "H6": {"Vzz_1e21_V_per_m2": 2.86, "asymmetry": 0.07, "isotope": "2H", "quadrupole_coupling_size_MHz": 0.198, "highest_NQR_line_MHz": 0.152}, "H7": {"Vzz_1e21_V_per_m2": 2.89, "asymmetry": 0.06, "isotope": "2H", "quadrupole_coupling_size_MHz": 0.2, "highest_NQR_line_MHz": 0.152}, "S": {"Vzz_1e21_V_per_m2": 21.3, "asymmetry": 0.28, "isotope": "33S", "quadrupole_coupling_size_MHz": 35.8, "highest_NQR_line_MHz": 18.1}}}, "structure": {"cell": {"a": 10.998, "b": 5.756, "c": 12.876, "beta": 101.73}, "sites": [["Cd", "2a", 0, 0, 0], ["C", "4e", 0.0886, -0.0054, 0.4031], ["C", "4e", 0.2656, 0.239, 0.7148], ["C", "4e", 0.2717, 0.0914, 0.1386], ["C", "4e", 0.347, 0.0518, 0.7261], ["C", "4e", 0.3583, 0.1115, 0.0737], ["C", "4e", 0.434, 0.0307, 0.6617], ["C", "4e", 0.4389, 0.2004, 0.5856], ["N", "4e", 0.0862, 0.1782, 0.4417], ["N", "4e", 0.1849, 0.5933, 0.6226], ["H", "4e", 0.156, 0.6376, 0.6905], ["H", "4e", 0.1977, 0.2541, 0.765], ["H", "4e", 0.2196, 0.7381, 0.5941], ["H", "4e", 0.3428, 0.5784, 0.2862], ["H", "4e", 0.3606, -0.0188, 0.0132], ["H", "4e", 0.4978, 0.6148, 0.172], ["H", "4e", 0.5063, 0.1866, 0.5351], ["S", "4e", 0.0949, 0.7378, 0.3501]], "relaxed_in": "r²SCAN+rVV10", "starting_structure": "a measured one from the Crystallography Open Database"}, "ground_state": {"method": "r²SCAN+rVV10", "program": "dft", "energy_above_hull_meV_per_atom": 196, "magnetic_order": "none"}, "notes_on_the_results": {"notes": ["By Löwdin's projections, N1's p orbital along the axis of Vzz holds 1.47 electrons, and the two across it 1.25 each on average; N2's p orbital along the axis of Vzz holds 1.69 electrons, and the two across it 1.28 each on average. These counts move charge from anions to cations, so they compare only between sites with like neighbours, and to about 0.03 electron. In our tests such counts followed large changes of a gradient, but not always those of about 10%.", "The remaining notes are on the crystal's structure and ground state.", "Its volume ends 5% smaller than in the measured structure from which it began. The calculation leaves out thermal and zero-point expansion."]}, "run_times": {"this_property": ["r²SCAN+rVV10 single point with electric field gradients (70 atoms, 60 k-points): 26 s on 16 vCPUs (AMD EPYC).", "r²SCAN+rVV10 single point (70 atoms, 60 k-points): 47 s on 16 vCPUs (AMD EPYC).", "Together these used 19 vCPU-minutes."]}}